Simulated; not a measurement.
{"formula": "LuGa2", "space_group": "Imma", "property": "phonon-limited electrical resistivity", "method": {"name": "Harmonic phonons and their coupling to the electrons by linear response in r²SCAN, without spin–orbit coupling, and then the Boltzmann equation, whose result our own script scales to the converged plasma energy", "program": "dft", "known_error": "In our tests it gave 0.35 to 1.6 times the measured resistivities of 37 compounds, and typically 0.85 times."}, "notes": ["The mesh of phonons stands for a supercell 12 Å wide. The electrons' smearing of 0.4 eV, with which the phonons were calculated, can hide a weak charge-density wave. For the sums over the Fermi surface, the phonons and their coupling were interpolated onto a much denser mesh.", "The resistivity that is given without an axis is the inverse of the conductivity's mean over directions, the mean free path is a mean too, and the plasma energy a root mean square.", "In our tests on 20 superconductors, λ in r²SCAN was typically 1.5 times the value inferred from experiment."], "caution": "Some of these results are doubtful; see the notes after them.", "values": {"resistivity_300K_microohm_cm": 25, "resistivity_by_axis_300K_microohm_cm": {"a": 29, "b": 19, "c": 29}, "resistivity_rise_300K_percent_per_K": 0.35, "resistivity_77K_microohm_cm": 4.5, "resistivity_of_8nm_wire_along_best_of_three_axes_300K_microohm_cm": 27, "current_weighted_mean_free_path_300K_nm": 6.2, "drude_lifetime_300K_fs": 9.0, "electronic_thermal_conductivity_by_wiedemann_franz_300K_W_per_m_K": 29, "plasma_energy_eV": 4.7, "plasma_energy_by_axis_eV": {"a": 4.3, "b": 5.3, "c": 4.3}, "root_mean_square_fermi_speed_1e6_m_per_s": 0.61, "states_of_both_spins_at_fermi_level_per_eV_per_atom": 0.43, "electron_phonon_coupling_lambda": 0.43, "transport_electron_phonon_coupling": 0.47, "phonon_energy_below_which_half_of_the_transport_coupling_lies_meV": 13, "phonon_energy_below_which_half_of_the_resistivity_at_77K_lies_meV": 12}, "structure": {"cell": {"a": 4.152, "b": 6.812, "c": 8.028}, "sites": [["Lu", "4e", 0, 0.25, 0.0609], ["Ga", "8h", 0, 0.0505, 0.6599]], "relaxed_in": "r²SCAN", "starting_structure": "a calculated one from the Materials Project"}, "ground_state": {"method": "r²SCAN", "program": "dft", "energy_above_hull_meV_per_atom": 0, "magnetic_order": "none"}, "notes_on_the_results": {"notes": ["In μΩ cm, the resistivity is 1207 times the transport coupling, λ_tr, over the square of the plasma energy in eV, times 0.97 for how fully 300 K excites the phonons, and times 0.99 for the rest: the current favours the states that scatter least, and the bands change within kT of the Fermi level. The rise with temperature and the value at 77 K are by Ziman's formula, which at 77 K lay 10 to 80% above the full Boltzmann equation in our tests.", "The wire is a square one along b, the best of three directions at right angles, whose walls scatter every electron diffusely. Wires in other directions may differ: in our two tests on cubic metals, they gave up to 7% more in NiAl, and about twice as much in ReO₃.", "The mean free path isn't scaled to the converged plasma energy, and its convergence with the mesh for the Fermi surface wasn't checked. With an eighth of the points on the mesh for the Fermi surface, the resistivity comes out within 1%, and the wire's differs by under 1%. The full mesh's density of states is within 3% of the converged one. The phonons' own mesh wasn't refined. At q = (0, 0.5, 0.5) and q = (0.5, 0, 0.5) in the reciprocal axes of the cell that is given, where a distortion would double the primitive cell, the phonons are merely interpolated, so an instability there could be missed."]}, "run_times": {"this_property": ["r²SCAN single point, 2 runs (6 atoms): 8 s (96 k-points) and 20 s (768 k-points) on 4 vCPUs (Intel Xeon).", "r²SCAN relaxation (6 atoms, 360 k-points, 5 steps): 18 s on 4 vCPUs (Intel Xeon).", "r²SCAN DFPT electron–phonon coupling with its ground state, Boltzmann resistivity and Eliashberg equations (6 atoms, 432 k-points, 16-point q-mesh, 8,192-point fine k- and q-mesh): 3.2 h on 60 vCPUs (Intel Xeon).", "Together these used 191 vCPU-hours."]}}